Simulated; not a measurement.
{"formula": "LaZr8", "space_group": "I4/mmm", "property": "Bader charges", "method": {"name": "r²SCAN, with Bader's analysis of the density", "program": "our DFT code", "known_error": "In our tests on over 100 crystals, our DFT code's and VASP's mean charges of an element differed by 0.01 e in the median, and by about 0.3 e at most, in perchlorates, where our DFT code's match a calculation with all the electrons."}, "notes": ["Sites are numbered by element in the order of the structure's list, and are given only where an element's atoms differ by 0.05 e or more.", "A Bader charge is not an oxidation state: in a salt it's usually smaller, and in an alloy it also counts how the atoms share the space.", "Our own script averages the atoms' charges, and gives any maximum of the density on a bond between two like atoms of a non-metal or metalloid to those atoms.", "Electrons between the atoms, as in an electride, count as an atom's unless the density has a maximum there."], "structure": {"cell": {"a": 9.849, "c": 4.515}, "sites": [["La", "2a", 0, 0, 0], ["Zr", "8h", 0.327, 0.327, 0], ["Zr", "8i", 0.3378, 0, 0]], "relaxed_in": "r²SCAN", "starting_structure": "a calculated one from the Alexandria database"}, "values": {"mean_charges_e": {"La": 0.19, "Zr": -0.02}, "charges_of_unlike_sites_e": {"Zr1": -0.15, "Zr2": 0.11}, "mean_basin_volumes_Å3": {"La": 26.7, "Zr": 24.0}, "electrons_outside_the_atoms_per_formula_unit": 0.05}, "ground_state": {"method": "r²SCAN", "program": "our DFT code", "energy_above_hull_meV_per_atom": 124, "magnetic_order": "none"}, "notes_on_the_results": {"notes": ["The density has maxima away from the nuclei, whose 0.05 electrons per formula unit belong to no atom."]}, "run_times": {"this_property": ["Our DFT code, r²SCAN single point with Bader charges (9 atoms, 375 k-points): 34 s on 4 vCPUs (AMD EPYC)."]}}